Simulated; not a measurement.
{"formula": "Zr6Fe2Au", "space_group": "Immm", "property": "Bader charges", "method": {"name": "r²SCAN, with Bader's analysis of the density", "program": "our DFT code", "known_error": "In our tests on over 100 crystals, our DFT code's and VASP's mean charges of an element differed by 0.01 e in the median, and by about 0.3 e at most, in perchlorates, where our DFT code's match a calculation with all the electrons."}, "notes": ["Sites are numbered by element in the order of the structure's list, and are given only where an element's atoms differ by 0.05 e or more.", "A Bader charge is not an oxidation state: in a salt it's usually smaller, and in an alloy it also counts how the atoms share the space.", "Our own script averages the atoms' charges, and gives any maximum of the density on a bond between two like atoms of a non-metal or metalloid to those atoms.", "Electrons between the atoms, as in an electride, count as an atom's unless the density has a maximum there.", "The values leave out spin–orbit coupling.", "The remaining notes are on the crystal's structure and ground state.", "r²SCAN puts the magnetic metals Cr, Fe and Co too low in energy beside many of their compounds, so one that has been made can seem unstable, most of all where that element is among its competing phases.", "r²SCAN can give a metal moments that are too large, or that the real one lacks, and can choose the wrong order."], "caution": "The crystal's structure or ground state is in some doubt; see the notes after the results.", "structure": {"cell": {"a": 8.438, "b": 8.669, "c": 9.777}, "sites": [["Zr", "8l", 0, 0.3005, 0.2358], ["Zr", "8m", 0.1928, 0, 0.1706], ["Zr", "8n", 0.2948, 0.3097, 0], ["Fe", "4g", 0, 0.1659, 0], ["Fe", "4i", 0, 0, 0.3763], ["Au", "2b", 0, 0.5, 0.5], ["Au", "2d", 0.5, 0, 0.5]], "relaxed_in": "r²SCAN", "starting_structure": "a calculated one from the Alexandria database"}, "values": {"mean_charges_e": {"Zr": 0.99, "Fe": -1.85, "Au": -2.25}, "charges_of_unlike_sites_e": {"Zr1": 0.88, "Zr2": 0.94, "Zr3": 1.15, "Fe1": -1.73, "Fe2": -1.96, "Au1": -2.48, "Au2": -2.01}, "mean_basin_volumes_Å3": {"Zr": 18.0, "Fe": 20.5, "Au": 29.7}}, "ground_state": {"method": "r²SCAN", "program": "our DFT code", "energy_above_hull_meV_per_atom": 122, "magnetic_order": "antiferromagnetic"}, "notes_on_the_results": {"notes": ["The remaining notes are on the crystal's structure and ground state.", "In its magnetic order, a distortion shifts atoms by up to 0.02 Å, which is averaged out in the structure that is given."]}, "run_times": {"this_property": ["Our DFT code, r²SCAN single point with Bader charges (36 atoms, 128 k-points, spin-polarised): 4.7 min on 16 vCPUs (AMD EPYC)."]}}